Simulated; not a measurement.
{"formula": "KV(SO4)2", "space_group": "C2/m", "property": "effective masses", "method": {"name": "r²SCAN+U without spin–orbit coupling or phonons, as the bare bands' conductivity masses, averaged over each edge's carriers at 300 K", "program": "The DFT code and BoltzTraP2 26.3.1"}, "notes": ["A carrier's mass is the harmonic mean over directions.", "The distance to the next band is the least at one k-point, among the states within 0.1 eV of the edge.", "The masses are averaged over magnetic domains.", "The moments are held in their order, which a real crystal may have lost at 300 K. Another order, even of nearly the same energy, can halve or double a heavy mass.", "Values are capped at 50 mₑ. A heavier mass is only rough, and the interpolation's noise can make it far too light.", "These masses can depend strongly on the U, and with the same U two codes differed by a quarter in one of our tests. Real carriers in such a crystal may hop as small polarons, which are left out.", "The remaining notes are on the crystal's structure and ground state.", "In our tests on oxides, the gap in r²SCAN with a U missed measured ones by 0.5 eV on average, and was about as often too wide as too narrow.", "r²SCAN+U can choose the wrong magnetic order, or give one to a crystal that really has none."], "caution": "Some of these results are doubtful; see the notes after them.", "structure": {"cell": {"a": 8.212, "b": 5.167, "c": 7.846, "beta": 94.23}, "sites": [["K", "2a", 0, 0, 0], ["V", "2c", 0, 0, 0.5], ["S", "4i", 0.3711, 0, 0.7011], ["O", "4i", 0.2421, 0, 0.5611], ["O", "4i", 0.3128, 0, 0.8705], ["O", "8j", 0.0225, 0.2673, 0.3186]], "relaxed_in": "r²SCAN+U (U = 1 eV on V)", "starting_structure": "a calculated one from the Materials Cloud three-dimensional crystals database, as copied in the data set Massive Atomic Diversity"}, "values": {"electron_mass_mₑ": 13, "electron_masses_by_direction_mₑ": {"along b": 5.4, "along a": 24, "normal to the ab plane": "over 50"}, "electron_density_of_states_mass_mₑ": 11, "effective_density_of_conduction_states_at_300_K_per_cm3": 9.1e+20, "distance_to_the_next_conduction_band_of_its_spin_eV": 1.26, "hole_mass_mₑ": 7.7, "hole_masses_by_direction_mₑ": {"along a": 3.7, "along b": 8.5, "normal to the ab plane": "over 50"}, "hole_density_of_states_mass_mₑ": 9.0, "effective_density_of_valence_states_at_300_K_per_cm3": 6.8e+20, "distance_to_the_next_valence_band_of_its_spin_eV": 0.34}, "ground_state": {"method": "r²SCAN+U", "program": "dft", "energy_above_hull_meV_per_atom": 0, "magnetic_order": "antiferromagnetic", "kind_of_order_is_decided_in_this_method": false}, "notes_on_the_results": {"notes": ["Electrons: 5.43 mₑ along b, 23.6 along a and 640 normal to the ab plane, with a harmonic mean of 13.1. Their density-of-states mass, with all bands and valleys, is 11.0 mₑ. At the edge's own wavevector, the next band of its spin lies 1.32 eV higher. Among the states within 0.1 eV of the edge, that vertical distance falls to about 1.26 eV.", "Holes: 3.66 mₑ along a, 8.51 along b and 7400 normal to the ab plane, with a harmonic mean of 7.67. Their density-of-states mass, with all bands and valleys, is 9.04 mₑ. At the edge's own wavevector, the next band of its spin lies 0.47 eV lower. Among the states within 0.1 eV of the edge, that vertical distance falls to about 0.34 eV.", "The gap of these bands, 1.56 eV, is well under HSE06's, 3.22, but HSE06 can overstate the gaps of such compounds, so either may be the nearer.", "The magnetic cell is twice as large as the crystal's primitive cell. That folds the bands, so the next band can be the same one, brought from another wavevector.", "The remaining notes are on the crystal's structure and ground state.", "The magnetic order is undecided, since the lowest states are too close to rank with confidence.", "The gap depends on the order: in r²SCAN+U and on the same k-points, another state, with a net moment of 2.0 μB per formula unit, has a gap that is 0.38 eV narrower."], "on_the_method": {"known_error": "We have no test on magnets or on bands as narrow as its electrons' and holes', whose masses depend strongly on the functional and the U, and whose real carriers often hop as small polarons."}}, "run_times": {"this_property": ["r²SCAN+U single point with band energies, 4 runs (24 atoms, 128 k-points, spin-polarised): from 28 s (bands at 101 k-points) to 65 s (bands at 295 k-points) on 16 vCPUs (AMD EPYC), summing to 3.2 min.", "BoltzTraP2, band interpolation and Boltzmann transport (24 atoms, 6 bands, 356 irreducible k-points): 4 s on 4 vCPUs (Intel Xeon).", "Together these used 52 vCPU-minutes."]}}